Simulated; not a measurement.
{"formula": "LiGaPaCl6", "space_group": "P-31c", "property": "effective masses", "method": {"name": "r²SCAN+rVV10 without spin–orbit coupling or phonons, as the bare bands' conductivity masses, averaged over each edge's carriers at 300 K", "program": "The DFT code and BoltzTraP2 26.3.1"}, "notes": ["A carrier's mass is the harmonic mean over directions.", "The distance to the next band is the least at one k-point, among the states within 0.1 eV of the edge.", "A density-of-states mass is that of one band with both spins which would hold as many carriers.", "The moments are held in their order, which a real crystal may have lost at 300 K. Another order, even of nearly the same energy, can halve or double a heavy mass.", "Values are capped at 50 mₑ. A heavier mass is only rough, and the interpolation's noise can make it far too light.", "In reality an actinide's 5f bands are much changed by spin–orbit coupling and by correlation, which are left out, so the figures for any edge that is made of them are only a rough guide.", "The remaining notes are on the crystal's structure and ground state.", "Few compounds of Pa have been made, so a missing competing phase is likelier than usual.", "A partly filled 5f shell has several states in r²SCAN, and a calculation can end in one that is up to 0.1 eV per atom above the lowest, with another gap and another ranking of the magnetic orders.", "r²SCAN puts the filled 5f levels of protactinium too high and the empty ones too low, so the real gap may be much wider than r²SCAN's, as it was by 1.5 to 2 eV in our tests of three dioxides.", "With spin–orbit coupling a gap in r²SCAN+rVV10 is usually too narrow, so it needn't be nearer the real one than the gap without.", "r²SCAN+rVV10 can choose the wrong magnetic order, or give one to a crystal that really has none."], "caution": "Some of these results are doubtful; see the notes after them.", "values": {"electron_mass_mₑ": 37, "electron_masses_by_direction_mₑ": {"in the ab plane": 35, "along c": 40}, "electron_density_of_states_mass_mₑ": 18, "effective_density_of_conduction_states_at_300_K_per_cm3": 1.9e+21, "conduction_bottom_at": "M", "distance_to_the_next_conduction_band_of_its_spin_eV": 0.0, "distance_to_the_conduction_bottom_of_the_other_spin_eV": 0.34, "hole_mass_mₑ": "over 50", "hole_masses_by_direction_mₑ": {"in the ab plane": "over 50", "along c": "over 50"}, "hole_density_of_states_mass_mₑ": 23, "effective_density_of_valence_states_at_300_K_per_cm3": 2.8e+21, "valence_top_at": "Γ", "distance_to_the_next_valence_band_of_its_spin_eV": 0.0, "distance_to_the_valence_top_of_the_other_spin_eV": 1.52}, "structure": {"cell": {"a": 6.711, "c": 12.715}, "sites": [["Li", "2c", "1/3", "2/3", 0.25], ["Ga", "2b", 0, 0, 0], ["Pa", "2d", "2/3", "1/3", 0.25], ["Cl", "12i", 0.0091, 0.3661, 0.1329]], "relaxed_in": "r²SCAN+rVV10", "starting_structure": "a calculated one from the Alexandria database"}, "ground_state": {"method": "r²SCAN+rVV10", "program": "dft", "energy_above_hull_meV_per_atom": 64, "magnetic_order": "ferromagnetic", "kind_of_order_is_decided_in_this_method": false}, "notes_on_the_results": {"notes": ["The valence band comes within 0.02 eV of its top at M too.", "Holes, whose edge lies at Γ: 3400 mₑ in the ab plane and 900 along c, with a harmonic mean of 1800. Their band comes within 0.02 eV of that edge at M, where the gap counts as direct. Their density-of-states mass, that of one band with both spins which would hold as many carriers as all their valleys do, is 23.1 mₑ. At the edge's own wavevector, the next band of its spin lies 0.02 eV lower. Among the states within 0.1 eV of the edge, that vertical distance falls to zero. The other spin's edge lies about 1.52 eV lower.", "The gap of these bands, 1.29 eV, is well under HSE06's, 3.36, so their edges may be other states than the real ones, or have other shapes.", "A check of the slopes at some points suggests that the interpolation makes the holes about 13% too heavy.", "The remaining notes are on the crystal's structure and ground state.", "The ground state's moments on protactinium are the spins alone, without the orbital moments that spin–orbit coupling brings. The real moments on protactinium, and their order, may be quite different, or they may vanish.", "The magnetic order is undecided, since the lowest states are too close to rank with confidence."], "on_the_method": {"known_error": "We have no test on magnets or on bands as narrow as its electrons' and holes', whose masses depend strongly on the functional, and whose real carriers often hop as small polarons."}}, "run_times": {"this_property": ["r²SCAN+rVV10 single point with band energies, 4 runs (18 atoms, 108 k-points, spin-polarised): from 8 s (bands at 24 k-points) to 97 s (bands at 320 k-points) on 16 vCPUs, summing to 3.1 min.", "BoltzTraP2, band interpolation and Boltzmann transport (18 atoms, 20 bands, 30 irreducible k-points): 4 s on 4 vCPUs (AMD EPYC).", "Together these used 50 vCPU-minutes."]}}